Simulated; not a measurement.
{"formula": "RbAg2SbS4", "space_group": "P3_221", "property": "the gap and the moments in a hybrid functional", "method": {"name": "a hybrid functional, starting from the crystal as relaxed in r²SCAN+rVV10", "program": "dft", "settings": {"hybrid": "r2SCAN0"}, "run_in": "r²SCAN0", "as_run": ["The DFT code calculated the crystal as relaxed in r²SCAN+rVV10, with no atom moved, in r²SCAN0, which has 25% exact exchange at every range, with the rest of exchange and correlation from r²SCAN."], "in_general": "Bands and any moments are made self-consistent in the hybrid from the ground state's magnetic order, with atoms held and without spin–orbit coupling. The less a crystal screens, the more exact exchange it needs. In our tests against 125 nonmagnetic solids' measured gaps, HSE06 was mostly nearer where PBE0 gave under 5 eV, which averaged 0.5 too wide. PBE0 was nearer above. Beyond 6.5 eV both fell short. The DFT code gives the levels and the moments, and our own scripts find the band edges among them."}, "notes": ["The DFT code calculated the crystal as relaxed in r²SCAN+rVV10, with no atom moved, in r²SCAN0, which has 25% exact exchange at every range, with the rest of exchange and correlation from r²SCAN."], "structure": {"cell": {"a": 6.617, "c": 16.616}, "sites": [["Rb", "3a", 0.4462, 0, "2/3"], ["Ag", "6c", 0.0952, 0.3912, 0.5719], ["Sb", "3b", 0.2795, 0, "1/6"], ["S", "6c", 0.0189, 0.4969, 0.948], ["S", "6c", 0.0948, 0.7605, 0.5071]], "relaxed_in": "r²SCAN+rVV10", "starting_structure": "a measured one from the Crystallography Open Database"}, "values": {"band_gap_by_r²SCAN0_in_eV": 2.63}, "notes_on_the_results": {"notes": ["Band gap (r²SCAN0): 2.63 eV, indirect, from A to Γ. At their nearest, the two edges' k-points lie 0.19 Å⁻¹ apart. The least direct gap is 2.76 eV, at a point near k = (0, 0, 0.09). r²SCAN+rVV10's own gap is 1.03 eV, and its least direct gap is 1.15 eV. Here k is in the reciprocal axes of the conventional cell."]}, "run_times": {"this_calculation": ["r²SCAN0 single point with band energies (24 atoms, 36 k-points, bands at 4 k-points): 4.6 min on 32 vCPUs (Intel Xeon)."]}}